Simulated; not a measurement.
{"material": "amorphous Ge₃₀Sb₁₀Se₆₀", "family": "selector and phase-change alloys", "design": {"base": "Se", "second": "Sb", "second_percent": 10, "third": "Ge", "third_percent": 30, "fourth": null, "fourth_percent": 0}, "nominal_atomic_percent": {"Ge": 30.0, "Sb": 10.0, "Se": 60.0}, "method": "One cell of this glass, which learned potentials quenched from the melt and DFT then relaxed. One cell's values scatter about the glass's. The melts were cooled under a load, which was chosen to bring six trial glasses near their measured densities. So fast a quench leaves more disorder than a real glass has, and the composition may really crystallise or unmix. VASP then calculated the cells in r²SCAN+rVV10 at one k-point, without spin. A cell counts as relaxed if no force is over 0.15 eV/Å. A learned potential proposes how the ions follow a strain or a field, and directions in which it slides are pinned. That can leave one cell's modulus a fifth too high. The moduli are Voigt's averages, an upper bound. Neighbours are counted within 0.4 Å of the sum of their covalent radii but not across four-membered rings, and their means are over the atoms. The mean bond length averages each kind of bond's median. The formation energy is from the elements' crystals and molecules, whose runs had their own cutoff and k-meshes, with no correction. The electrons' responses are plain r²SCAN's. The spectrum is of independent electrons on a finer mesh, with the empty bands raised by HSE06's shift. Tauc's line is fitted where α is 100,000 to 400,000 per cm. The index is at 1550 nm, from that spectrum alone. The index leaves out the defects' absorption, below the Tauc gap or under 0.25 eV in r²SCAN. A nearly gapless cell's index can be a fifth from the others'.", "check_against_measurements": {"summary": "Against measurements on chalcogenide films and glasses, this method's mean error, and its root-mean-square error in a change, were: density 3% low and 4% (32 cases, and 1 with no value); Young's modulus 14% low and 20% (32 cases); index 7% high and 11% (18 cases); dielectric constant κ 4% high and 24% (8 cases, and 2 with no value); Tauc gap 22% low and 29% (27 cases). Over amorphous materials of all sorts, they were 1% high and 2% for 50 bond lengths, and 1% high and 13% for 53 coordination numbers. Between like materials the Tauc gap did no better than predicting no change. There were too few cases to judge dielectric constant κ. No formation energy or thermal conductivity was compared.", "properties": {"density": {"bar": "met", "least_change_taken_as_resolved": "10%"}, "Young's modulus": {"bar": "missed, with an error in a change of 20%, against a bar of 13% and 44% for predicting no change", "least_change_taken_as_resolved": "22%"}, "refractive index": {"bar": "missed, with an error in a change of 11%, against a bar of 3.5% and 22% for predicting no change", "least_change_taken_as_resolved": "13%"}, "mean bond length": {"bar": "missed, with an error in a change of 2.7% among films, against a bar of 2% and 22% for predicting no change", "least_change_taken_as_resolved": "4%"}, "mean coordination number": {"bar": "missed, with an error in a change of 13% (15% among films), against a bar of 10% and 69% for predicting no change", "least_change_taken_as_resolved": "17%"}}, "failed": {"Tauc gap, between like materials": "an error in a change of 29%, against a bar of 9% and 24% for predicting no change"}}, "atoms_in_the_cell": {"Ge": 30, "Sb": 10, "Se": 60}, "density_g_per_cm3": 4.519, "youngs_modulus_gpa": 19.511, "mean_coordination": 2.68, "mean_bond_length_angstrom": 2.459, "formation_energy_ev_per_atom": -0.184, "static_dielectric_constant": 14.435, "refractive_index": 2.909, "tauc_gap_ev": 1.336, "bulk_modulus_gpa": 15.481, "shear_modulus_gpa": 7.563, "electronic_dielectric_constant": 8.118, "hse06_gap_between_levels_at_gamma_ev": 1.247, "failures": [], "structure_from_the_learned_potential": {"cubic_cell_side_angstrom": 14.345, "positions_angstrom": {"Ge": [[12.152, 13.71, 10.18], [13.972, 11.677, 1.335], [11.487, 1.975, 3.368], [5.552, 3.073, 6.269], [8.999, 10.791, 12.686], [5.656, 12.051, 0.032], [11.384, 5.834, 3.243], [9.908, 3.701, 10.133], [5.619, 8.71, 8.65], [4.671, 8.407, 12.375], [2.893, 10.153, 6.896], [12.125, 9.407, 12.714], [11.699, 8.372, 9.338], [0.763, 7.363, 8.177], [1.467, 8.455, 0.421], [8.208, 7.776, 2.113], [5.428, 12.25, 8.464], [0.685, 4.978, 0.997], [4.858, 1.189, 3.336], [2.285, 11.465, 13.635], [4.791, 1.659, 8.968], [10.599, 9.3, 3.619], [3.711, 5.627, 7.577], [12.102, 0.612, 1.323], [5.773, 12.301, 2.516], [11.359, 12.819, 3.893], [7.467, 0.491, 0.95], [5.641, 8.501, 2.046], [8.638, 10.73, 8.795], [10.465, 6.691, 10.732]], "Sb": [[0.352, 0.624, 13.472], [2.72, 5.194, 12.575], [7.984, 3.966, 1.98], [2.011, 3.784, 8.529], [8.988, 0.813, 8.399], [13.851, 3.062, 3.934], [12.947, 3.415, 7.89], [3.848, 4.611, 2.389], [13.577, 10.411, 5.77], [0.752, 0.428, 8.505]], "Se": [[4.695, 6.707, 9.493], [3.437, 12.481, 7.189], [2.993, 2.566, 3.769], [8.275, 12.086, 10.661], [11.318, 11.59, 12.474], [13.479, 8.764, 10.887], [0.152, 12.338, 13.008], [12.162, 1.058, 13.32], [9.049, 2.159, 0.414], [10.232, 3.261, 7.754], [10.107, 11.157, 5.008], [0.984, 5.79, 9.964], [14.09, 12.534, 9.024], [1.676, 10.075, 4.88], [3.975, 13.385, 3.63], [9.727, 9.561, 1.443], [3.978, 12.919, 12.947], [5.336, 1.587, 1.032], [6.483, 3.266, 8.449], [13.448, 1.787, 10.056], [6.209, 10.307, 3.618], [7.976, 8.455, 8.709], [11.009, 10.521, 8.542], [11.84, 4.733, 11.049], [2.45, 3.409, 0.308], [0.41, 6.227, 13.348], [4.9, 8.97, 6.427], [12.82, 7.399, 7.474], [4.351, 6.539, 14.027], [7.762, 13.556, 2.904], [2.233, 10.942, 1.555], [12.919, 8.833, 3.765], [6.088, 9.678, 14.112], [0.178, 0.331, 1.704], [12.831, 5.036, 5.231], [13.629, 1.395, 6.437], [10.995, 13.691, 8.028], [11.131, 12.753, 1.513], [10.351, 0.439, 4.754], [12.961, 4.026, 1.456], [9.076, 5.914, 0.739], [7.467, 13.327, 13.446], [2.25, 9.364, 12.479], [1.602, 9.499, 8.792], [4.964, 10.505, 10.035], [1.905, 6.551, 6.303], [10.158, 7.983, 12.727], [13.32, 9.169, 0.44], [1.718, 6.013, 2.874], [5.816, 14.114, 9.931], [8.41, 5.535, 10.314], [5.14, 5.311, 5.639], [6.772, 1.801, 4.694], [3.682, 1.659, 6.838], [9.292, 7.44, 4.386], [9.291, 1.562, 10.911], [9.901, 3.819, 3.822], [3.225, 2.541, 10.513], [13.671, 12.652, 4.375], [7.388, 11.948, 7.109]]}}, "structure_relaxed_by_dft": {"cubic_cell_side_angstrom": 14.405, "positions_angstrom": {"Ge": [[12.117, 13.831, 10.095], [14.174, 11.753, 1.343], [11.451, 2.245, 2.929], [5.328, 3.109, 5.968], [8.907, 10.922, 12.57], [5.792, 11.88, 0.236], [10.893, 5.629, 3.583], [10.025, 3.724, 10.08], [5.51, 8.88, 9.088], [4.722, 8.409, 12.377], [2.907, 10.174, 6.97], [12.096, 9.389, 12.801], [11.644, 8.382, 9.401], [0.676, 7.416, 8.149], [1.46, 8.361, 0.308], [8.296, 7.812, 2.466], [5.403, 12.403, 8.515], [0.897, 4.913, 0.88], [4.728, 1.097, 3.183], [2.365, 11.342, 13.657], [4.585, 1.816, 8.775], [10.826, 9.472, 3.708], [3.955, 6.002, 7.5], [12.488, 0.597, 1.3], [5.794, 12.247, 2.679], [11.587, 13.063, 3.857], [7.611, 0.359, 1.11], [5.706, 8.433, 2.272], [8.603, 10.874, 8.912], [10.496, 6.699, 10.873]], "Sb": [[0.562, 0.48, 13.3], [2.879, 5.179, 12.512], [7.84, 3.903, 2.386], [1.983, 4.127, 8.299], [9.035, 0.947, 8.28], [13.923, 3.05, 3.808], [13.266, 3.488, 7.768], [3.972, 4.493, 2.515], [13.75, 10.601, 5.733], [0.743, 0.376, 8.534]], "Se": [[4.459, 7.05, 10.085], [3.458, 12.503, 7.163], [2.766, 2.407, 3.531], [8.346, 12.427, 10.637], [11.266, 11.569, 12.485], [13.431, 8.855, 10.921], [0.209, 12.222, 13.038], [12.471, 1.062, 13.347], [9.268, 2.039, 0.985], [10.305, 3.311, 7.738], [10.451, 11.37, 5.096], [0.871, 5.882, 9.944], [14.036, 12.552, 9.022], [1.806, 10.104, 4.897], [3.897, 13.346, 3.556], [9.761, 9.575, 1.603], [4.168, 12.743, 13.1], [5.453, 1.39, 0.944], [6.237, 3.475, 8.139], [13.587, 1.713, 10.133], [5.958, 10.272, 3.9], [7.873, 8.625, 9.166], [10.925, 10.489, 8.488], [11.908, 4.76, 11.085], [2.491, 3.33, 0.02], [0.546, 6.216, 13.308], [4.898, 8.865, 6.778], [12.759, 7.45, 7.503], [4.478, 6.546, 13.993], [7.814, 13.454, 3.081], [2.354, 10.837, 1.512], [13.144, 9.018, 3.726], [6.307, 9.553, 0.093], [0.505, 0.168, 1.505], [12.893, 4.864, 5.361], [13.757, 1.337, 6.451], [10.991, 13.805, 7.893], [11.409, 12.799, 1.484], [10.545, 0.644, 4.525], [13.193, 4.209, 1.477], [9.178, 5.856, 1.226], [7.588, 13.181, 13.647], [2.224, 9.273, 12.439], [1.47, 9.593, 8.766], [4.906, 10.848, 10.248], [1.755, 6.536, 6.286], [10.236, 7.874, 12.929], [13.392, 9.167, 0.376], [1.938, 6.072, 2.694], [5.716, 14.4, 9.807], [8.482, 5.524, 10.395], [4.897, 5.256, 5.026], [6.627, 1.668, 4.606], [3.48, 1.708, 6.644], [9.527, 7.696, 4.698], [9.374, 1.592, 10.83], [9.146, 4.132, 4.567], [3.003, 2.597, 10.331], [13.929, 12.832, 4.333], [7.315, 11.902, 7.152]]}}, "run_times": ["melt and quench on a learned NEP in LAMMPS, and an anneal on PET-MAD-S 1.6, 6 runs (100 atoms): 784 to 917 s each on 4 vCPUs (AMD EPYC, Intel Xeon).", "r²SCAN+rVV10 relaxation in VASP, 6 runs (100 atoms): 1,057 to 1,632 s each on 16 vCPUs (AMD EPYC).", "r²SCAN response to a field in VASP, 4 runs (100 atoms): 1,348 to 2,447 s each on 16 vCPUs (AMD EPYC, Intel Xeon).", "r²SCAN+rVV10 force constants in VASP, 3 runs (100 atoms): 590 to 809 s each on 16 vCPUs (AMD EPYC, Intel Xeon).", "r²SCAN+rVV10 elastic constants in VASP, 6 runs (100 atoms): 814 to 1,536 s each on 16 vCPUs (AMD EPYC, Intel Xeon).", "HSE06 levels in VASP, 4 runs (100 atoms): 140 to 234 s each on 16 vCPUs (AMD EPYC, Intel Xeon).", "r²SCAN optical spectrum in VASP, 4 runs (100 atoms): 343 to 586 s each on 16 vCPUs (AMD EPYC, Intel Xeon).", "r²SCAN+rVV10 force constants in VASP, with no result: 280 s on 16 vCPUs (Intel Xeon)."]}